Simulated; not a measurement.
{"formula": "Sc6Zn5Ge", "space_group": "Cmmm", "property": "relaxed structure and formation energy", "method": {"name": "r²SCAN", "program": "dft", "known_error": "On alloys and other crystals with few anions or none in our tests, it missed measured formation enthalpies by 0.05 eV per atom and volumes by 1.5% on average. Its competing phases and elements may have used any of our builds. Put on one zero, their energies agreed within 0.13 meV per atom in nine of ten, but about one magnetic run in fifty ended in another state."}, "notes": ["A learned potential took the relaxation's first steps, and DFT finished it. No distortion of lower symmetry was looked for, except any that an order of spins or orbitals brings, so the crystal may be unstable against one.", "The hull is built from a list of measured and predicted phases of these elements, in the same method. Most of those were relaxed by a learned potential and then loosely by DFT, which in a few left the potential's cell as it was.", "In our tests the cohesive energies of 22 transition metals missed by 0.4 eV per atom on average, and a compound carries its elements' errors in proportion.", "The states at the Fermi level are averaged over about 0.1 eV.", "A label such as Sc1 counts that element's sites, in the structure's order.", "The formation energy is relative to hcp Sc (ferromagnetic in r²SCAN, unlike the real metal; the moments lower that metal by about 40 meV per Sc atom), hcp Zn and diamond Ge.", "Our list of phases has no other structure of this formula, so none was compared."], "structure": {"cell": {"a": 4.707, "b": 14.202, "c": 6.608}, "sites": [["Sc", "4k", 0, 0, 0.2525], ["Sc", "8n", 0, 0.3342, 0.2479], ["Zn", "2b", 0.5, 0, 0], ["Zn", "4i", 0, 0.1663, 0], ["Zn", "4j", 0, 0.1771, 0.5], ["Ge", "2c", 0.5, 0, 0.5]], "relaxed_in": "r²SCAN", "before_relaxation": {"source": "a calculated one from the Alexandria database", "space_group": "Cmmm", "cell": {"a": 4.733, "b": 14.253, "c": 6.656}, "sites": [["Sc", "4k", 0, 0, 0.2531], ["Sc", "8n", 0, 0.3342, 0.2484], ["Zn", "2b", 0.5, 0, 0], ["Zn", "4i", 0, 0.1663, 0], ["Zn", "4j", 0, 0.1762, 0.5], ["Ge", "2c", 0.5, 0, 0.5]]}}, "values": {"formation_energy_eV_per_atom": -0.482, "energy_above_hull_meV_per_atom": 39, "cohesive_energy_eV_per_atom": 3.43, "band_gap_eV": 0.0, "states_at_fermi_level_per_eV_per_atom": 0.77, "unenhanced_sommerfeld_coefficient_mJ_per_K2_per_mol_of_atoms": 1.82, "density_g_per_cm3": 5.03, "volume_Å3_per_atom": 18.41, "magnetic_order": "none", "dimensions_of_bonding": 3, "is_polar": false, "nearest_neighbours_Å": {"Sc–Zn": 2.78, "Sc–Ge": 2.87}, "neighbours": {"Sc1": "2 Ge at 2.87 Å, 6 Zn (2 at 2.88, 2 at 2.89 and 2 at 3.00 Å) and 6 Sc (1 at 3.27, 4 at 3.33 and 1 at 3.34 Å)", "Sc2": "7 Zn (1 at 2.78, 3 at 2.87 and 3 at 2.89 Å), 1 Ge at 2.88 Å and 6 Sc (1 at 3.28, 3 at 3.33 and 2 at 3.35 Å)", "Zn1": "8 Sc (4 at 2.87 and 4 at 2.88 Å), 2 Ge at 3.30 Å and 4 Zn at 3.33 Å", "Zn2": "8 Sc (4 at 2.87 and 4 at 2.89 Å) and 6 Zn (2 at 3.31, 2 at 3.33 and 2 at 3.34 Å)", "Zn3": "8 Sc (2 at 2.78, 4 at 2.89 and 2 at 3.00 Å) and 4 Zn (2 at 3.14 and 2 at 3.31 Å)", "Ge": "8 Sc (4 at 2.87 and 4 at 2.88 Å) and 2 Zn at 3.30 Å"}, "lowest_mixture_of_other_formulas": [{"formula": "ScZn", "space_group": "Pm-3m", "share_of_atoms": 0.611, "formation_energy_eV_per_atom": -0.407, "structure_is_from": "the Materials Project"}, {"formula": "Sc5Ge3", "space_group": "P6_3/mcm", "share_of_atoms": 0.222, "formation_energy_eV_per_atom": -0.919, "structure_is_from": "the Materials Project"}, {"formula": "ScZn2", "space_group": "P6/mmm", "share_of_atoms": 0.167, "formation_energy_eV_per_atom": -0.407, "structure_is_by_analogy": true}], "energy_above_that_mixture_meV_per_atom": 39}, "notes_on_the_results": {"notes": ["No lower state came from starting with parallel or opposed spins."]}, "run_times": {"relaxation_and_ground_state": ["The learned potential PET-MAD, first guess at the structure, which DFT may not use (12 atoms): 12 s on 4 vCPUs (AMD EPYC).", "r²SCAN single point, 2 runs (12 atoms): 12 s (192 k-points, light settings) and 21 s (48 k-points, spin-polarised) on 4 vCPUs (AMD EPYC).", "r²SCAN single point, 10 runs: from 9 s (12 atoms, 432 k-points) to 19 s (12 atoms, 192 k-points, spin-polarised, light settings) on 16 vCPUs (AMD EPYC), summing to 2.2 min.", "r²SCAN relaxation (12 atoms, 162 k-points, 5 steps): 9 s on 16 vCPUs (AMD EPYC).", "r²SCAN single point with band energies (12 atoms, 192 k-points, bands at 188 k-points): 13 s on 16 vCPUs (AMD EPYC).", "Together these used 45 vCPU-minutes."]}}